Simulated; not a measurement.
{"formula": "Na2CdGe2Se6", "space_group": "Cc", "property": "relaxed structure and ground state", "method": {"name": "PBEsol", "program": "VASP 6.6.1", "in_general": "The crystal is relaxed with density functional theory in VASP, a plane-wave PAW code, using PBEsol, a GGA functional, with spin. DFT starts from a learned potential's guess (PET-MAD or PET-OMat) where that lies near the starting structure, and from the starting structure too where the guess goes far. A few collinear magnetic orders are tried wherever a moment survives, and the relaxation keeps the starting symmetry unless such an order lowers it. All this is at 0 K, for perfectly ordered crystals, without zero-point energy, spin–orbit coupling, a Hubbard U or long-range dispersion forces. VASP gives the energies, forces and stresses, and our own optimiser moves the atoms and the cell, with the stress corrected for the finite cutoff."}, "values": {"volume_Å3_per_atom": 27.22, "density_g_per_cm3": 4.31, "formation_energy_eV_per_atom": -0.571, "band_gap_eV": 1.39, "least_direct_gap_eV": 1.39, "magnetic_order": "none"}, "structure": {"cell": {"a": 7.581, "b": 13.224, "c": 12.091, "beta": 98.81}, "sites": [["Na", "4a", 0, 0.0059, 0], ["Na", "4a", 0.1049, 0.2976, 0.6339], ["Cd", "4a", 0.1653, 0.2494, 0.2929], ["Ge", "4a", 0.0467, 0.3603, 0.0132], ["Ge", "4a", 0.361, 0.0226, 0.764], ["Se", "4a", 0.0885, 0.057, 0.2723], ["Se", "4a", 0.1291, 0.4314, 0.8456], ["Se", "4a", 0.3113, 0.3472, 0.1392], ["Se", "4a", 0.3444, 0.1886, 0.8218], ["Se", "4a", 0.3711, 0.2854, 0.485], ["Se", "4a", 0.3891, 0.005, 0.0703]], "relaxed_in": "PBEsol", "starting_structure": "a measured one from the Crystallography Open Database", "before_relaxation": {"space_group": "Cc", "cell": {"a": 7.589, "b": 13.182, "c": 12.069, "beta": 98.83}, "sites": [["Na", "4a", 0, 0.0066, 0], ["Na", "4a", 0.1046, 0.2986, 0.6273], ["Cd", "4a", 0.1699, 0.2499, 0.2908], ["Ge", "4a", 0.0473, 0.3611, 0.0121], ["Ge", "4a", 0.3636, 0.0231, 0.764], ["Se", "4a", 0.0953, 0.0565, 0.2735], ["Se", "4a", 0.1267, 0.4323, 0.845], ["Se", "4a", 0.3107, 0.345, 0.1345], ["Se", "4a", 0.35, 0.1882, 0.82], ["Se", "4a", 0.3757, 0.2842, 0.4832], ["Se", "4a", 0.3901, 0.0022, 0.0713]]}}, "measured": ["Measured at an unlisted temperature: a = 7.589 Å, b = 13.182 Å, c = 12.069 Å and β = 98.83° (Li et al., Dalton Transactions, 2017; COD 7041836). The relaxed volume is 0.4% larger. In the measured cell, the relaxed fractional coordinates put every atom within 0.07 Å of its measured place."], "notes_on_the_results": {"notes": ["Relaxed Na₂CdGe₂Se₆: space group Cc, 22 atoms in the primitive cell, 27.22 Å³ per atom, 4.31 g/cm³", "Neighbours: Na1 has 6 Se at 2.92 to 3.33 Å. Na2 has 5 Se at 2.91 to 3.11 Å. Cd has 4 Se (1 at 2.61 and 3 at 2.64 Å) [CdSe₄ tetrahedron, angles 97 to 121°]. Ge1 and Ge2 have 4 Se at 2.31 to 2.44 Å [GeSe₄ tetrahedron, angles 97 to 117°]. Se1 and Se3 have 1 Ge at 2.33 Å, 1 Cd at 2.61 to 2.64 Å and 2 Na at 2.94 to 3.33 Å. Se2 and Se6 have 2 Ge at 2.40 to 2.44 Å (103 to 106° apart) and 2 Na at 2.94 to 3.28 Å. Se4 has 1 Ge at 2.31 Å, 1 Cd at 2.64 Å (Ge–Se–Cd 99°) and 1 Na at 3.05 Å. Se5 has 1 Ge at 2.34 Å, 1 Cd at 2.64 Å and 2 Na at 2.91 and 2.92 Å. The shortest Cd–Ge distance is 3.67 Å, Ge–Ge 3.79 Å and Na–Ge 3.89 Å.", "Formation energy: −0.571 eV per atom, from bcc Na (space group Im-3m), hcp Cd (space group P6_3/mmc), Ge (space group Fd-3m) and trigonal Se (space group P3_121).", "Magnetism: no moments survive from a start with parallel spins.", "Band gap (PBEsol): 1.39 eV, direct, at Γ."]}, "run_times": {"this_calculation": ["The learned potential PET-MAD, first guess at the structure, which DFT may not use (22 atoms): 14 s on 4 vCPUs (AMD EPYC).", "VASP, PBEsol single point, 2 runs (22 atoms): 59 s (40 k-points) and 60 s (12 k-points, spin-polarised, light settings) on 32 vCPUs (AMD EPYC).", "The learned potential PET-OMat, finite-difference Hessian to precondition DFT's relaxation (22 atoms): 12 s on 4 vCPUs (AMD EPYC).", "VASP, PBEsol relaxation (22 atoms, 12 k-points, 3 steps): 2.1 min on 32 vCPUs (AMD EPYC).", "VASP, PBEsol single point with band energies (22 atoms, 18 k-points, bands at 50 k-points): 2.5 min on 32 vCPUs (AMD EPYC).", "Together these used 3.5 vCPU-hours."]}}